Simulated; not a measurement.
{"formula": "Na4Tl3CoO8", "space_group": "R-3m", "property": "refractive index and optical absorption", "method": {"name": "r²SCAN by independent particles, moved to HSE06's gap, without excitons, local fields, phonons or spin–orbit coupling", "program": "dft"}, "notes": ["The onsets share the error of HSE06's gap. In our tests on eight compounds of Cr, Fe, Co or Ni without moments, HSE06's gap was always wider than the measured one, by 0.5 to 2.3 eV, about as much as it lay above plain r²SCAN's."], "caution": "Some of these results are doubtful; see the notes after them.", "structure": {"cell": {"a": 6.524, "c": 16.211}, "sites": [["Na", "3a", 0, 0, 0], ["Na", "9e", 0.5, 0, 0], ["Tl", "9d", 0.5, 0, 0.5], ["Co", "3b", 0, 0, 0.5], ["O", "6c", 0, 0, 0.245], ["O", "18h", 0.1464, 0.8536, 0.5689]], "relaxed_in": "r²SCAN", "starting_structure": "a calculated one from the Alexandria database"}, "values": {"refractive_index_at_long_wavelengths": 2.17, "electronic_permittivity": 4.7, "refractive_index_at_589_nm": 2.29, "refractive_index_at_589_nm_by_polarisation": {"across c": 2.38, "along c": 2.1}, "birefringence_at_long_wavelengths": 0.221, "birefringence_at_589_nm": 0.278, "abbe_number": null, "onset_of_direct_absorption_at_1_per_μm_eV": 2.6, "onset_above_band_gap_eV": 0.35, "onset_of_direct_absorption_at_10_per_μm_eV": 3.72, "direct_absorption_at_589_nm_per_μm": 0, "efficiency_of_an_ideal_solar_cell_0.5_μm_thick_by_direct_absorption_percent": 9.1}, "ground_state": {"method": "r²SCAN", "program": "dft", "energy_above_hull_meV_per_atom": 75, "magnetic_order": "none"}, "notes_on_the_results": {"notes": ["The shift to HSE06's gap, of 1.19 eV, is probably set by d or f levels. It would then be false for the other transitions, and this spectrum far from the real one.", "Every transition is moved up by 1.19 eV, which makes the least direct gap 2.28 eV, as in HSE06. The band gap in HSE06 is 2.25 eV, and without phonons nothing is absorbed between the two. The calculated cell is nearly 4 copies of a smaller one, whose bands it folds together, so the least direct gap here may be an indirect gap of that smaller cell.", "The transition across r²SCAN's least direct gap, at Γ in this cell's folded zone, is forbidden or nearly so: its Kane energy 2|p|²/m is under 0.01 eV. The first transition at that point whose mean Kane energy is 1 eV or more lies 1.25 eV higher.", "Direct absorption that is under 1 per μm, but can still matter in a thick piece, begins at the least direct gap of 2.28 eV.", "Some polarisation reaches 1 per μm at 2.55 eV, and at 3.30 eV all of them do, a spread of 0.74 eV. By axis, it is first reached at 2.55 eV across c and 3.30 eV along c.", "Up to 9 eV, the mean ε₂, smoothed by 0.1 eV, has peaks of 6.0 at 4.9 eV and 3.8 at 7.8 eV.", "The mean index rises by 0.1294 from 656 to 486 nm, for an Abbe number of 10.0, which doesn't count, since the crystal absorbs at or near those wavelengths.", "Sunlight (AM1.5G) offers 9.8 mA/cm² above the band gap of 2.25 eV, of which a film 500 nm thick on a mirror, with no reflection at its front, absorbs 5.1. With only the radiative loss of a perfect absorber with that gap, a film's efficiency would be 9.1%. That is as uncertain as the absorption near the edge.", "The shift exceeds the gap that it corrects, so the strength of the absorption near the edge is uncertain. If p, d or f levels of Tl form a band edge, spin–orbit coupling mixes them, which can brighten a weak or forbidden transition, though not one that parity forbids, and can shrink the spread between polarisations.", "If this gap lies between the filled and the empty d levels of Co, HSE06 may overstate it, since in pyrite it sets such levels over 1 eV farther apart than GW does (Zhang and Jiang, 2021, Front. Chem. 9, 747972). The onsets would then be too high, and the index too low.", "The remaining notes are on the crystal's structure and ground state.", "The crystal's relaxation began in space group C2/m with 16 atoms in the primitive cell, and ended within 0.03 Å of the higher symmetry of space group R-3m.", "At its size, the gap in r²SCAN is typically 20 to 40% too narrow, by our tests, and can be under half the real one."], "on_the_method": {"known_error": "In our test on pyrite, in which so large a shift was set by d levels, this method put the edge of absorption over 1 eV too high."}}, "run_times": {"this_property": ["HSE06 single point (16 atoms, 4×4×4 k-mesh): 11 s on 16 vCPUs (AMD EPYC).", "r²SCAN single point with independent-particle optics (16 atoms, 108 k-points, 120 bands, k·p interpolation between the k-points): 1.7 min on 4 vCPUs (Intel Xeon).", "r²SCAN single point with independent-particle optics (16 atoms, 108 k-points, 1 k-point for the optics, 26 empty bands): 22 s on 4 vCPUs (Intel Xeon).", "Together these used 11 vCPU-minutes."]}}